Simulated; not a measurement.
{"formula": "ZnGe0.625Si0.375P2", "space_group": "I-42d", "property": "random alloy", "of": {"alloy": "ZnGe1-xSixP2", "x": 0.375}, "method": {"name": "r²SCAN on a special quasirandom cell of 128 atoms, at 0 K and without the entropy of mixing; the gap is HSE06's without spin–orbit coupling, self-consistent on one k-point, plus what a dense mesh adds in the end members, and with degenerate band edges averaged", "program": "The DFT code, and icet 4.0 for the arrangement", "known_error": "In our tests on 14 alloys of tetrahedral semiconductors, the gap (with spin–orbit coupling, where that was calculated) was on average 0.2 eV narrower than the measured one (mostly at low temperature); outside the nitrides the bowing was on average 0.1 eV off, and usually too small; and six alloys' interaction parameters lay on average 0.03 eV from those fitted to phase diagrams, usually above."}, "notes": ["The distances are means over each shared site's 4 nearest atoms.", "The formation energy is relative to hcp Zn, diamond Si, diamond Ge and black P (measured enthalpies usually start from red P or else from white P, which lies higher).", "Coordinates of k are in the reciprocal axes of the conventional cell."], "values": {"band_gap_eV": 1.94, "band_gap_with_spin_orbit_eV": 1.93, "gap_type": "indirect", "valence_top_at": "Γ", "conduction_bottom_at": "near k = (0.14, 0, 1)", "least_direct_gap_eV": 2.0, "gaps_to_the_conduction_edge_at_other_points_eV": {"zone-boundary point k = (0.5, 0.5, 0)": 2.28}, "bowing_at_this_x_eV": 0.08, "end_members_gaps_in_this_structure_eV": {"ZnGeP2": 1.89, "ZnSiP2": 1.98}, "mixing_energy_meV_per_atom": 1.2, "interaction_parameter_eV_per_shared_site": 0.02, "formation_energy_eV_per_atom": -0.331, "density_g_per_cm3": 3.9, "volume_Å3_per_atom": 19.52, "volume_above_vegards_law_percent": 0.0, "mean_nearest_neighbour_distances_Å": {"Ge–P": 2.33, "Si–P": 2.26}}, "structure": {"cell": {"a": 5.421, "c": 10.629}, "sites": [["Zn", "4a", 0, 0, 0], [{"Ge": 0.625, "Si": 0.375}, "4b", 0, 0, 0.5], ["P", "8d", 0.259, 0.25, 0.125]], "relaxed_in": "r²SCAN", "starting_structure": "one between the relaxed ZnGeP2 and ZnSiP2, both begun in the structure of ZnGeP2, which is a measured one from the Crystallography Open Database"}, "ground_state": {"method": "r²SCAN", "program": "dft", "energy_above_hull_meV_per_atom": 1}, "notes_on_the_results": {"notes": ["The bowing is of the gap from Γ to near k = (0.14, 0, 1), which is 1.89 eV in ZnGeP2 and 2.07 in ZnSiP2.", "The structure is the supercell's average, in ZnGeP2's symmetry, and the atoms lie up to 0.07 Å from its sites. A learned potential took the relaxation's first steps, and DFT finished it."]}, "run_times": {"this_property": ["r²SCAN single point, 2 runs (8 atoms): 4 s (75 k-points, spin-polarised) and 7 s (245 k-points) on 4 vCPUs.", "r²SCAN relaxation (8 atoms, 75 k-points, 4 steps): 6 s on 4 vCPUs (AMD EPYC 9R45).", "r²SCAN single point with band energies, 2 runs (8 atoms, 75 k-points): 4 s (bands at 16 k-points) and 11 s (bands at 62 k-points) on 4 vCPUs (AMD EPYC).", "The learned potential PET-MAD, first guess at the structure, which DFT may not use (8 atoms): 19 s on 4 vCPUs (AMD EPYC).", "r²SCAN single point, 4 runs (8 atoms): from 6 s (75 k-points, spin-polarised) to 12 s (128 k-points) on 4 vCPUs (AMD EPYC), summing to 33 s.", "r²SCAN relaxation (8 atoms, 75 k-points, 4 steps): 6 s on 4 vCPUs (AMD EPYC).", "r²SCAN relaxation (128 atoms, 2×2×2 k-mesh, 4 steps): 98 s on 16 vCPUs (AMD EPYC).", "r²SCAN single point with band energies, 4 runs (8 atoms): from 6 s (75 k-points, bands at 11 k-points) to 9 s (75 k-points, bands at 61 k-points) on 4 vCPUs (AMD EPYC), summing to 28 s.", "r²SCAN single point with band energies (128 atoms, 1 k-point, bands at 10 k-points): 89 s on 16 vCPUs (AMD EPYC).", "The learned potential PET-MAD, relaxations of the shaken end members, with the choice of their supercell (128 atoms): 86 s on 4 vCPUs (AMD EPYC).", "HSE06 single point with band energies, 4 runs (8 atoms, bands at 4 k-points): from 10 s (75 k-points) to 29 s (16 k-points) on 16 vCPUs, summing to 74 s.", "icet and the learned potential PET-MAD, search for a special quasirandom structure, and its relaxation to start DFT from (128 atoms): 51 s on 4 vCPUs (AMD EPYC).", "r²SCAN+SOC single point with band energies, 2 runs (8 atoms, 16 k-points, bands at 4 k-points): 9 to 12 s each on 4 vCPUs (AMD EPYC).", "HSE06 single point with unfolded bands (128 atoms, 1 k-point, bands at 4 k-points): 27 min on 32 vCPUs (AMD EPYC).", "Together these used 16 vCPU-hours.", "Its runs, timed or not, include those on its pure end members."]}}